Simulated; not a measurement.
{"formula": "YB", "space_group": "R-3m", "property": "plasma frequency and Fermi velocity", "method": {"name": "r²SCAN+rVV10", "program": "The DFT code and BoltzTraP2 26.3.1", "known_error": "In our tests on 28 metals, its plasma frequencies missed the measured ones by 13% in the median and were mostly too high, most of all in the magnets Fe and FeSn, at 1.7 and 2.6 times the measured."}, "notes": ["BoltzTraP2 interpolated the bands from 319 irreducible k-points. The sums over the Fermi surface are at 300 K, without spin–orbit coupling. The plasma frequency is Drude's, unscreened. All electrons are taken to have one mean free path λ, which isn't calculated. Correlations that make electrons heavier are left out.", "These are the figures of the magnetic order that is given, and can change much with that order."], "values": {"plasma_frequency_eV": 4.06, "rms_fermi_velocity_1e5_m_per_s": 4.13, "resistivity_times_mean_free_path_1e-16_ohm_m2": 12.9, "lowest_plasma_frequency_eV": 3.36, "highest_plasma_frequency_eV": 4.37, "resistivity_times_mean_free_path_along_best_axis_1e-16_ohm_m2": 11.2, "resistivity_times_mean_free_path_along_worst_axis_1e-16_ohm_m2": 18.4, "spin_polarisation_of_current_percent": -3}, "structure": {"cell": {"a": 3.338, "c": 21.262}, "sites": [["Y", "6c", 0, 0, 0.0879], ["B", "6c", 0, 0, 0.3327]], "relaxed_in": "r²SCAN+rVV10", "starting_structure": "a calculated one, made by putting other elements into a structure from the Materials Project or the Crystallography Open Database and relaxing it with the learned potential PET-OMat"}, "ground_state": {"method": "r²SCAN+rVV10", "program": "dft", "energy_above_hull_meV_per_atom": null, "magnetic_order": "ferrimagnetic", "kind_of_order_is_decided_in_this_method": false}, "notes_on_the_results": {"notes": ["The plasma frequency is 4.37 eV in the ab plane and 3.36 along c, with a root mean square of 4.06.", "The resistivity times λ is 11.2 × 10⁻¹⁶ Ω m² in the ab plane and 18.4 along c, with a harmonic mean of 12.9.", "The mean plasma frequency is 2.83 eV for the majority spin and 2.92 eV for the minority spin, which add in squares. In these sums the two spins have 0.31 and 0.32 states per eV and atom, with root-mean-square velocities of 4.09 and 4.17 × 10⁵ m/s. With one relaxation time, the current's spin polarisation is 3%, in favour of the minority spin.", "The remaining notes are on the crystal's structure and ground state.", "The magnetic order is undecided, since the lowest states are too close to rank with confidence. The spin density's absolute value adds up to 0.24 μB per formula unit, and the moments within atomic spheres, without their signs, to 0.01. Before it's relaxed, this state lies 1.8 meV per atom below the one without spin, and 1.9 on a finer k-mesh. DFT often gives a metal weak moments that the real one lacks, so this one's may not be real.", "The energy above the hull has no value, since the competing phases weren't searched for spins that no one atom holds, which could lower them too. The crystal's state without spin lies at least 60 meV per atom above the hull, by our list of measured and predicted phases in the same method, and perhaps much more. Another structure of this formula, one from Alexandria in space group Cmcm, lies 31 meV per atom below the crystal's state without spin."]}, "run_times": {"this_property": ["r²SCAN+rVV10 single point with band energies, 3 runs (4 atoms, 3,200 k-points, spin-polarised): from 73 s (bands at 320 k-points) to 82 s (bands at 319 k-points) on 4 vCPUs (Intel Xeon), summing to 3.9 min.", "BoltzTraP2, band interpolation and Boltzmann transport, 2 runs (4 atoms, 5 bands): 10 s (132 irreducible k-points) and 11 s (319 irreducible k-points) on 4 vCPUs (AMD EPYC).", "Together these used 17 vCPU-minutes."]}}